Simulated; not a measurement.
{"formula": "Y6In2C", "space_group": "Fm-3m", "property": "Bader charges", "method": {"name": "r²SCAN, with Bader's analysis of the density", "program": "our DFT code", "known_error": "In our tests on over 100 crystals, our DFT code's and VASP's mean charges of an element differed by 0.01 e in the median, and by about 0.3 e at most, in perchlorates, where our DFT code's match a calculation with all the electrons."}, "notes": ["A Bader charge is not an oxidation state: in a salt it's usually smaller, and in an alloy it also counts how the atoms share the space.", "Our own script averages the atoms' charges, and gives any maximum of the density on a bond between two like atoms of a non-metal or metalloid to those atoms.", "Electrons between the atoms, as in an electride, count as an atom's unless the density has a maximum there."], "caution": "The crystal's structure or ground state is in some doubt; see the notes after the results.", "values": {"mean_charges_e": {"Y": 1.31, "In": -2.39, "C": -2.45}, "mean_basin_volumes_Å3": {"Y": 19.8, "In": 46.4, "C": 18.8}, "electrons_outside_the_atoms_per_formula_unit": 0.62}, "structure": {"cell": {"a": 9.813}, "sites": [["Y", "24e", 0.2448, 0, 0], ["In", "8c", 0.25, 0.25, 0.25], ["C", "4a", 0, 0, 0]], "relaxed_in": "r²SCAN", "starting_structure": "a calculated one from the Alexandria database"}, "ground_state": {"method": "r²SCAN", "program": "our DFT code", "energy_above_hull_meV_per_atom": 16, "magnetic_order": "ferromagnetic", "kind_of_order_is_decided_in_this_method": false}, "notes_on_the_results": {"notes": ["The density has maxima away from the nuclei, whose 0.62 electrons per formula unit belong to no atom.", "The basins leave out 2% of the cell, where the density is under 0.001 electrons per bohr³ or belongs to no atom.", "The remaining notes are on the crystal's structure and ground state.", "DFT often gives a metal weak moments that the real one lacks, so this one's may not be real."]}, "run_times": {"this_property": ["Our DFT code, r²SCAN single point with Bader charges (9 atoms, 7×7×7 k-mesh, spin-polarised): 37 s on 4 vCPUs (AMD EPYC)."]}}